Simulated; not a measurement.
{"formula": "Zn2SiS4", "space_group": "I-42m", "property": "Pockels effect", "method": {"name": "r²SCAN perturbation theory for χ⁽²⁾, the Raman tensors, the Born charges and the vibrations at Γ, in a clamped cell at 0 K and at low optical frequency", "program": "The DFT code, with our own scripts for combining those by Veithen, Gonze and Ghosez's formula", "known_error": "In our tests on ten bulk crystals with gaps over 1.5 eV in r²SCAN, a main entry was typically 16% from the measured one and 0.6 to 1.3 times it, but three or four times off against films of AlN and GaN, and other entries were rougher."}, "notes": ["r is in Voigt's notation, with x, y and z along a, b and c. Symmetry gives the entries that aren't listed, and all change sign in the inverted crystal.", "Each largest value is over all polarisations of the light and directions of the field. The field's sense, which isn't given, is the one that makes r positive, and its parts' signs follow that.", "A field E changes the refractive index n by −n³rE/2.", "The remaining notes are on the crystal's structure and ground state.", "The gap in r²SCAN is typically 20 to 30% too narrow, by our tests."], "structure": {"cell": {"a": 5.47, "c": 9.676}, "sites": [["Zn", "4d", 0, 0.5, 0.25], ["Si", "2a", 0, 0, 0], ["S", "8i", 0.2352, 0.2352, 0.1146]], "relaxed_in": "r²SCAN", "starting_structure": "a calculated one, made by putting other elements into a structure from the Materials Project or the Crystallography Open Database and relaxing it with the learned potential PET-OMat"}, "values": {"largest_r_pm_per_V": 2.87, "largest_n3r_pm_per_V": 33.3, "largest_n3r_over_the_permittivity_along_the_field_pm_per_V": 4.15, "of_the_largest_r": {"light_polarised": "at θ = 52° from z and φ = 45° from x", "field": "at θ = 60° from z and φ = 45° from x", "electrons_part_pm_per_V": 2.04, "ions_part_pm_per_V": 0.83, "clamped_permittivity_along_the_field": 8.02, "vibrations_that_give_most": [{"frequency_cm-1": 107, "part_pm_per_V": 0.58, "kinetic_energy": "51% on S and 48% on Zn"}, {"frequency_cm-1": 224, "part_pm_per_V": 0.2, "kinetic_energy": "66% on S and 33% on Zn"}, {"frequency_cm-1": 329, "part_pm_per_V": 0.13, "kinetic_energy": "82% on S and 12% on Zn"}]}, "r_pm_per_V": {"r41": -2.56, "r63": -2.31}, "electrons_parts_pm_per_V": {"r41": -1.76, "r63": -1.79}, "ions_parts_pm_per_V": {"r41": -0.8, "r63": -0.52}, "refractive_indices_for_light_polarised": {"across c": 2.257, "along c": 2.277}}, "ground_state": {"method": "r²SCAN", "program": "dft", "energy_above_hull_meV_per_atom": 5, "magnetic_order": "none"}, "notes_on_the_results": {"notes": ["The electrons' response keeps r²SCAN's own gap, which is about 3.6 eV on its k-mesh, though a mesh can miss the band edges. The cell is clamped, as above its acoustic resonances, so the part that a piezoelectric strain adds is left out.", "The product n³r is largest for about the same light and field as r.", "The ratio of n³r to the clamped permittivity along the field is largest for about the same light and field as r."]}, "run_times": {"this_property": ["r²SCAN DFPT Raman tensors and χ⁽²⁾ with their ground state (7 atoms, 3×3×3 k-mesh, 6×6×6 k-mesh for the density and further k-points of its own for the field's response): 47 s on 16 vCPUs (AMD EPYC).", "r²SCAN DFPT Γ-point phonons, permittivity and Born charges with their ground state (7 atoms, 75 k-points, further k-points of its own for the field's response): 72 s on 4 vCPUs (Intel Xeon Platinum 8259CL).", "Together these used 17 vCPU-minutes."]}}